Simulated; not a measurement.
{"formula": "CuInTiSe2S", "space_group": "Cmcm", "property": "band gap", "method": {"name": "HSE06, without phonons or spin–orbit coupling, but for the values that name the coupling", "program": "dft", "known_error": "In our tests on nine compounds of Cu with an early transition metal, HSE06 was usually too wide, by 0.3 eV on average, and in two such oxides of Ag it was within 0.25."}, "notes": ["The change that spin–orbit coupling makes to the gap is from HSE06 made self-consistent with it.", "The remaining notes are on the crystal's structure and ground state.", "r²SCAN puts Cu's and Ag's filled d levels too high, so such a compound's gap is typically 0.6 to 1.1 eV too narrow, and can close."], "caution": "Some of these results are doubtful; see the notes after them.", "structure": {"cell": {"a": 3.675, "b": 14.021, "c": 9.568}, "sites": [["Cu", "4c", 0, 0.4662, 0.25], ["In", "4c", 0, 0.7342, 0.25], ["Ti", "4a", 0, 0, 0], ["Se", "8f", 0, 0.3716, 0.0448], ["S", "4c", 0, 0.0604, 0.25]], "relaxed_in": "r²SCAN", "starting_structure": "a calculated one from the Open Quantum Materials Database"}, "values": {"band_gap_eV": 0.16, "gap_type": "direct", "valence_top_at": "Γ", "conduction_bottom_at": "Γ", "least_direct_gap_eV": 0.16, "band_gap_with_spin_orbit_eV": 0.15, "least_direct_gap_with_spin_orbit_eV": 0.15}, "ground_state": {"method": "r²SCAN", "program": "dft", "energy_above_hull_meV_per_atom": 100, "band_gap_eV": 0.0, "magnetic_order": "none"}, "notes_on_the_results": {"notes": ["In so narrow a gap the coupling may have inverted the bands, which this calculation doesn't check."]}, "run_times": {"this_property": ["HSE06 single point with band energies, 8 runs (12 atoms): from 24 s (24 k-points, bands at 8 k-points) to 47 s (81 k-points, bands at 5 k-points) on 16 vCPUs (AMD EPYC), summing to 4.8 min.", "HSE06 single point, 3 runs (12 atoms): from 15 s (24 k-points) to 28 s (81 k-points) on 16 vCPUs (AMD EPYC), summing to 64 s.", "r²SCAN+SOC single point with band energies (12 atoms, 120 k-points, with a search for the band edges over many further k-points): 18 s on 16 vCPUs (AMD EPYC).", "HSE06+SOC single point with band energies, 3 runs (12 atoms, 48 k-points): from 2.1 min (bands at 1 k-point) to 3.1 min (bands at 4 k-points) on 32 vCPUs (AMD EPYC), summing to 8.3 min.", "Together these used 6.0 vCPU-hours."]}}